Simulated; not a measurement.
{"formula": "CoAuO2", "space_group": "R-3m", "property": "band gap under pressure", "method": {"name": "r²SCAN+U (U = 2.3 eV on Co), from cells of slightly less and more volume with the shape and atoms relaxed, at 0 K", "program": "dft", "known_error": "In our tests of r²SCAN on nine mostly stiff crystals without moments, the gap's dE/d ln V was on average 1.0 eV from the measured one and its dE/dP 7 meV per GPa, though a soft crystal's error per GPa can be many times that."}, "notes": ["The slopes leave out spin–orbit coupling, which can change them.", "The remaining notes are on the crystal's structure and ground state.", "In a compound of low-spin Fe, Co or Ni without moments, the gap in r²SCAN+U can be too wide as well as too narrow.", "With spin–orbit coupling a gap in r²SCAN+U is usually too narrow, so it needn't be nearer the real one than the gap without."], "caution": "Some of these results are doubtful; see the notes after them.", "values": {"gap_slope_with_pressure_meV_per_GPa": -2.4, "gap_slope_with_log_volume_eV": 0.5, "least_direct_gap_slope_with_log_volume_eV": -0.92, "hydrostatic_bulk_modulus_GPa": 209}, "structure": {"cell": {"a": 2.891, "c": 18.217}, "sites": [["Co", "3a", 0, 0, 0], ["Au", "3b", 0, 0, 0.5], ["O", "6c", 0, 0, 0.3855]], "relaxed_in": "r²SCAN+U (U = 2.3 eV on Co)", "starting_structure": "a calculated one from the Materials Project"}, "ground_state": {"method": "r²SCAN+U", "program": "dft", "energy_above_hull_meV_per_atom": 0, "band_gap_eV": 0.66, "band_gap_with_spin_orbit_eV": 0.55, "magnetic_order": "none"}, "notes_on_the_results": {"notes": ["With 2% less and more volume (steps of 0.02 in ln V), and the shape and atoms relaxed, the pressure changes by +4.38 and −3.98 GPa, which is a bulk modulus of 209 GPa. Each 1% of volume changes a by 0.40% and c by 0.20%.", "The r²SCAN+U gap changes by −11 meV when squeezed and by +9 meV when stretched, so dE/d ln V is 0.50 eV and dE/dP is −2.4 meV per GPa.", "The least direct gap changes by +18 meV when squeezed and by −19 meV when stretched, so its dE/d ln V is −0.92 eV and its dE/dP is 4.4 meV per GPa.", "A slope of under 1 eV in the volume is within the method's error, so even its sign is unsure."]}, "run_times": {"this_property": ["r²SCAN+U relaxation in a fixed cell, 5 runs (4 atoms, 1,024 k-points): from 8 s (2 steps) to 12 s (3 steps) on 4 vCPUs (AMD EPYC), summing to 48 s.", "r²SCAN+U single point with band energies, 3 runs (4 atoms, 1,024 k-points, bands at 53 k-points): 7 to 8 s each on 4 vCPUs (AMD EPYC), summing to 22 s.", "Together these used 4.7 vCPU-minutes."]}}